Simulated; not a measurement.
{"formula": "UHf3Se8", "space_group": "C2/m", "property": "magnetic ground state among collinear orders", "method": {"name": "r²SCAN+rVV10", "program": "dft", "known_error": "On compounds of Ce, Yb and the actinides in our tests, it told rightly whether a magnet has a net moment or is an antiferromagnet in 29 of 41, and gave moments to 30 of 43 that have no magnetic order. Its competing phases and elements may have used any of our builds. Put on one zero, their energies agreed within 0.13 meV per atom in nine of ten, but about one magnetic run in fifty ended in another state."}, "notes": ["The moments are spins alone, and a site's is that within a sphere whose radius is about 0.4 of its atom's shortest bond.", "A label such as Se1 counts that element's sites, in the structure's order.", "The values with spin–orbit coupling rest on a further run, with no atom moved and the spins started along c. All the others leave it out. A small change in an actinide's spin doesn't show that the coupling matters little.", "A partly filled 5f shell has several states in r²SCAN, and a calculation can end in one that is up to 0.1 eV per atom above the lowest, with another gap and another ranking of the magnetic orders.", "The moments on uranium are the spins alone, without the orbital moment, which opposes the spin and is usually as large or larger. The real moments on uranium, and their order, may be quite different, or they may vanish.", "r²SCAN puts the filled 5f levels of uranium too high and the empty ones too low, which can close a gap.", "r²SCAN+rVV10 can give a metal moments that are too large, or that the real one lacks, and can choose the wrong order."], "caution": "Some of these results are doubtful; see the notes after them.", "structure": {"cell": {"a": 13.334, "b": 7.719, "c": 7.724, "beta": 125.19}, "sites": [["U", "2a", 0, 0, 0], ["Hf", "2b", 0, 0.5, 0], ["Hf", "4e", 0.25, 0.25, 0], ["Se", "4i", 0.2565, 0, 0.2459], ["Se", "4i", 0.2523, 0, 0.7579], ["Se", "8j", 0.0051, 0.2619, 0.754]], "relaxed_in": "r²SCAN+rVV10", "starting_structure": "a calculated one from the Alexandria database"}, "values": {"magnetic_order": "antiferromagnetic", "kind_of_order_is_decided_in_this_method": true, "net_moment_μB_per_formula_unit": 0.0, "site_moments_μB": {"U": [1.93, -1.93], "Se1": [0.04, -0.04], "Se3": [0.04, -0.04]}, "with_spin_orbit": {"sizes_of_spin_moments_μB": {"U": 1.75}}, "without_it_on_the_same_k_points": {"sizes_of_spin_moments_μB": {"U": 1.91}}, "list_of_orders": [{"order": "the ground state's order (spins opposed in none of the U–U pairs at 7.70 Å and all at 7.73 Å)", "energy_meV_per_magnetic_atom": -0.7}, {"order": "parallel spins", "energy_meV_per_magnetic_atom": 0}, {"order": "spins opposed in 2/3 of the U–U pairs at 7.70 Å and half at 7.73 Å", "energy_meV_per_magnetic_atom": 13.4}, {"order": "spins opposed in 2/3 of the U–U pairs at 7.70 Å and 1/3 at 7.73 Å", "energy_meV_per_magnetic_atom": 15.2}]}, "ground_state": {"method": "r²SCAN+rVV10", "program": "dft", "energy_above_hull_meV_per_atom": 43}, "notes_on_the_results": {"notes": ["By their coarse meshes of k-points, the list's energies can be several meV off.", "The crystal's structure is within 0.1 Å of space group R-3m.", "Spins are parallel out to 7.70 Å, and opposed in 3/4 of the U–U pairs at 7.72 Å and in all at 10.90 Å. The spins form alternating (001) layers, 6.3 Å apart. With its spins parallel, the net moment is 2.00 μB per formula unit, which counts the spin outside the spheres too.", "This is the lowest state found from ten collinear starts. The list's distances and energies, per U, are from rougher runs with fewer k-points, on the structure relaxed from parallel spins. With the two compared states relaxed and with the full k-points, this state lies 7.5 meV per U below parallel spins. The list leaves out further states, from +16.6 up."]}}